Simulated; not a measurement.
{"formula": "Pa2ZrSe6", "space_group": "C2/m", "property": "electric field gradients and quadrupole couplings", "method": {"name": "r²SCAN+rVV10", "program": "dft", "known_error": "These runs use the DFT code's usual PAW data, as the ground state did."}, "notes": ["The gradients are for atoms at rest. Vzz is the tensor's principal value of largest size. A coupling is the size of eQVzz/h, for the isotope's tabulated quadrupole moment Q (Stone, IAEA, INDC(NDS)-0833, 2021). A site's number counts its element's sites in the structure's order.", "Spin–orbit coupling is left out, which can move the gradients at and beside Pa. In our tests it moved some heavy elements' by next to nothing, and Bi's in Bi₂Se₃ by over half.", "The gradients are those of the magnetic state, whose order, uneven filling of the orbitals or slight distortion can give a site a gradient or an asymmetry that the structure's symmetry forbids. Where it makes a site's atoms differ, the largest is given. An NQR line leaves out the hyperfine field of that order, which would split it.", "The remaining notes are on the crystal's structure and ground state.", "Few compounds of Pa have been made, so a missing competing phase is likelier than usual.", "A partly filled 5f shell has several states in r²SCAN, and a calculation can end in one that is up to 0.1 eV per atom above the lowest, with another gap and another ranking of the magnetic orders.", "r²SCAN puts the filled 5f levels of protactinium too high and the empty ones too low, which can close a gap.", "r²SCAN+rVV10 can give a metal moments that are too large, or that the real one lacks, and can choose the wrong order."], "caution": "Some of these results are doubtful; see the notes after them.", "structure": {"cell": {"a": 17.08, "b": 4.071, "c": 7.828, "beta": 99.32}, "sites": [["Pa", "4i", 0.3379, 0, 0.6735], ["Zr", "2a", 0, 0, 0], ["Se", "4i", 0.1595, 0, 0.0702], ["Se", "4i", 0.1676, 0, 0.5827], ["Se", "4i", 0.4948, 0, 0.2328]], "relaxed_in": "r²SCAN+rVV10", "starting_structure": "a calculated one from the Alexandria database"}, "values": {"sites": {"Pa": {"Vzz_1e21_V_per_m2": null}, "Zr": {"Vzz_1e21_V_per_m2": -3.27, "asymmetry": 0.43, "Vzz_axis": "towards a neighbouring Se", "isotope": "91Zr", "quadrupole_coupling_size_MHz": 13.9, "highest_NQR_line_MHz": 4.03}, "Se1": {"Vzz_1e21_V_per_m2": -3.91, "asymmetry": 0.73}, "Se2": {"Vzz_1e21_V_per_m2": -2.06, "asymmetry": 0.96}, "Se3": {"Vzz_1e21_V_per_m2": -5.28, "asymmetry": 0.83}}}, "ground_state": {"method": "r²SCAN+rVV10", "program": "dft", "energy_above_hull_meV_per_atom": 91, "magnetic_order": "antiferromagnetic", "kind_of_order_is_decided_in_this_method": false}, "notes_on_the_results": {"notes": ["In 10²¹ V/m², Vzz comes out as +14.7 (asymmetry 0.17) at Pa. That isn't given as a value, since the f shell may be partly filled, and this calculation can't be relied on for which of its orbitals are filled.", "At Se1, Se2 and Se3, a coarser mesh of k-points may change the gradient by up to a quarter, or by 0.04 × 10²¹ V/m² where it is small.", "Where the asymmetry is near 1, Vzz's sign and axis say little.", "The remaining notes are on the crystal's structure and ground state.", "The ground state's moments on protactinium are the spins alone, without the orbital moments that spin–orbit coupling brings. The real moments on protactinium, and their order, may be quite different, or they may vanish.", "The ground state's bands, in r²SCAN+rVV10, touch or overlap only slightly, and that functional can close a real gap."]}, "run_times": {"this_property": ["r²SCAN+rVV10 single point with electric field gradients (18 atoms, 400 k-points, spin-polarised): 2.6 min on 16 vCPUs (Intel Xeon).", "r²SCAN+rVV10 single point with electric field gradients on a coarser k-mesh as a check (18 atoms, 180 k-points, spin-polarised): 73 s on 16 vCPUs (Intel Xeon).", "Together these used 61 vCPU-minutes."]}}